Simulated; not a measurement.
{"formula": "BaSc4In5", "space_group": "P4/mmm", "property": "relaxed structure and formation energy", "method": {"name": "r²SCAN", "program": "dft", "known_error": "On alloys and other crystals with few anions or none in our tests, it missed measured formation enthalpies by 0.05 eV per atom and volumes by 1.5% on average. Its competing phases and elements may have used any of our builds. Put on one zero, their energies agreed within 0.13 meV per atom in nine of ten, but about one magnetic run in fifty ended in another state."}, "notes": ["A learned potential took the relaxation's first steps, and DFT finished it. No distortion of lower symmetry was looked for, except any that an order of spins or orbitals brings, so the crystal may be unstable against one.", "The hull is built from a list of measured and predicted phases of these elements, in the same method. Most of those were relaxed by a learned potential and then loosely by DFT, which in a few left the potential's cell as it was.", "In our tests the cohesive energies of 22 transition metals missed by 0.4 eV per atom on average, and a compound carries its elements' errors in proportion.", "The states at the Fermi level are averaged over about 0.1 eV.", "A label such as Sc1 counts that element's sites, in the structure's order.", "Our list of phases has no other structure of this formula, so none was compared."], "structure": {"cell": {"a": 3.663, "c": 18.592}, "sites": [["Ba", "1a", 0, 0, 0], ["Sc", "2g", 0, 0, 0.2266], ["Sc", "2g", 0, 0, 0.409], ["In", "1d", 0.5, 0.5, 0.5], ["In", "2h", 0.5, 0.5, 0.1373], ["In", "2h", 0.5, 0.5, 0.3182]], "relaxed_in": "r²SCAN", "before_relaxation": {"source": "a calculated one from the Alexandria database", "space_group": "P4/mmm", "cell": {"a": 3.687, "c": 18.555}, "sites": [["Ba", "1a", 0, 0, 0], ["Sc", "2g", 0, 0, 0.2265], ["Sc", "2g", 0, 0, 0.4094], ["In", "1d", 0.5, 0.5, 0.5], ["In", "2h", 0.5, 0.5, 0.1367], ["In", "2h", 0.5, 0.5, 0.3182]]}}, "values": {"formation_energy_eV_per_atom": -0.498, "energy_above_hull_meV_per_atom": 64, "cohesive_energy_eV_per_atom": 3.51, "band_gap_eV": 0.0, "states_at_fermi_level_per_eV_per_atom": 0.63, "unenhanced_sommerfeld_coefficient_mJ_per_K2_per_mol_of_atoms": 1.5, "density_g_per_cm3": 5.93, "volume_Å3_per_atom": 24.94, "magnetic_order": "none", "dimensions_of_bonding": 3, "is_polar": false, "nearest_neighbours_Å": {"Sc–In": 3.08, "Ba–In": 3.64}, "neighbours": {"Ba": "8 In at 3.64 Å and 4 Ba at 3.66 Å [cuboctahedron]", "Sc1": "8 In (4 at 3.08 and 4 at 3.10 Å) and 5 Sc (1 at 3.39 and 4 at 3.66 Å)", "Sc2": "8 In at 3.09 Å and 6 Sc (1 at 3.38, 1 at 3.39 and 4 at 3.66 Å)", "In1": "8 Sc at 3.09 Å and 2 In at 3.38 Å", "In2": "4 Sc at 3.08 Å, 5 In (1 at 3.36 and 4 at 3.66 Å) and 4 Ba at 3.64 Å", "In3": "8 Sc (4 at 3.09 and 4 at 3.10 Å) and 2 In at 3.36 and 3.38 Å"}, "lowest_mixture_of_other_formulas": [{"formula": "ScIn", "space_group": "P4/mmm", "share_of_atoms": 0.4, "formation_energy_eV_per_atom": -0.556, "structure_is_from": "the Materials Project"}, {"formula": "BaIn2", "space_group": "Imma", "share_of_atoms": 0.3, "formation_energy_eV_per_atom": -0.655, "structure_is_from": "the Materials Project"}, {"formula": "Sc2In", "space_group": "P6_3/mmc", "share_of_atoms": 0.3, "formation_energy_eV_per_atom": -0.477, "structure_is_from": "the Materials Project"}], "energy_above_that_mixture_meV_per_atom": 64}, "notes_on_the_results": {"notes": ["The formation energy is relative to bcc Ba, hcp Sc (ferromagnetic in r²SCAN, unlike the real metal; the moments lower that metal by about 40 meV per Sc atom) and tetragonal In.", "No lower state came from starting with parallel or opposed spins."]}, "run_times": {"relaxation_and_ground_state": ["The learned potential PET-MAD, first guess at the structure, which DFT may not use (10 atoms): 27 s on 4 vCPUs (AMD EPYC).", "r²SCAN single point, 15 runs: from 10 s (10 atoms, 128 k-points, light settings) to 34 s (10 atoms, 128 k-points, spin-polarised, light settings) on 4 vCPUs (AMD EPYC), summing to 5.7 min.", "r²SCAN single point, 4 runs (20 atoms, spin-polarised, light settings): from 14 s (81 k-points) to 24 s (98 k-points) on 16 vCPUs (AMD EPYC), summing to 78 s.", "r²SCAN relaxation (10 atoms, 144 k-points, 4 steps): 19 s on 4 vCPUs (AMD EPYC).", "r²SCAN single point with band energies (10 atoms, 256 k-points, bands at 124 k-points): 11 s on 16 vCPUs (AMD EPYC).", "Together these used 49 vCPU-minutes."]}}